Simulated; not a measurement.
{"formula": "TmCd", "space_group": "Pm-3m", "property": "sound speeds, the Debye temperature, and rough estimates of the thermal conductivity", "method": {"name": "Christoffel's equation for sound, starting from the crystal as relaxed in r²SCAN+D4", "program": "dft", "run_in": "r²SCAN+D4", "by_quantity": ["Debye temperature, longitudinal speed of sound, transverse speed of sound: r²SCAN+D4, from the elastic constants"], "in_general": "The elastic constants, from strained cells in the ground state's own method, give the speeds and the Debye temperature. Cahill's model gives the conductivity of a glass, and Slack's formula a rough one for the crystal, with no scattering calculated and the anharmonicity guessed from Poisson's ratio. In our test on 51 measured crystals, with r²SCAN's elastic constants, Slack's was typically off by a factor of 2.6, either way. The ground state's own program gives the stresses. Our own scripts fit the elastic constants to them, and apply the published formulas.", "caveats": ["Our PAW files hold the 4f electrons of Tm in the core, as those of a trivalent ion, so its 4f moments and levels are left out unless a method treats that shell by name."]}, "values": {"longitudinal_sound_speed_of_a_polycrystal_in_km/s": 3.43, "shear_sound_speed_of_a_polycrystal_in_km/s": 1.87, "Debye_mean_of_the_sound_speeds_in_km/s": 2.04, "highest_sound_speed_in_any_direction_in_km/s": 3.81, "lowest_sound_speed_in_any_direction_in_km/s": 1.32, "acoustic_impedance_of_a_polycrystal_in_MRayl": 32.8, "Debye_temperature_from_the_elastic_constants_in_K": 209, "least_lattice_thermal_conductivity_at_300_K_by_Cahill's_model_in_W/(m_K)": 0.46, "lattice_thermal_conductivity_at_300_K_by_Slack's_formula_in_W/(m_K)": null}, "structure": {"cell": {"a": 3.657}, "sites": [["Tm", "1a", 0, 0, 0], ["Cd", "1b", 0.5, 0.5, 0.5]], "relaxed_in": "r²SCAN+D4", "starting_structure": "a measured one from the Crystallography Open Database"}, "notes_on_the_results": {"notes": ["Sound, from the elastic constants by the DFT code's r²SCAN+D4: in a polycrystal 3.43 km/s lengthwise and 1.87 in shear, from a bulk modulus of 68.1 GPa, a shear modulus of 33.4 GPa and a density of 9.55 g/cm³. Its acoustic impedance is 32.8 MRayl.", "The three waves' speeds in km/s are 3.08, 2.35 and 2.35 along a. Over all directions they range from 1.32 to 3.81.", "Debye temperature: 209 K, from a mean speed of 2.04 km/s, which is over the single crystal's directions and weights the slowest waves most.", "Cahill's model gives 0.46 W/(m K) at 300 K for the conductivity that its lattice would have as a glass, which is roughly the least that it could have.", "In r²SCAN+D4 it is a metal, whose electrons carry and scatter heat, so Slack's estimate is left out.", "A scan of these strained cells with the program dftd4 found no sharp step in D4."]}, "run_times": {"this_calculation": ["r²SCAN+D4 relaxation in a fixed cell for the elastic constants, 2 runs (2 atoms, 22×22×22 k-mesh, 1 step): 19 s each on 16 vCPUs (AMD EPYC).", "r²SCAN+D4 relaxation in a fixed cell for the elastic constants (2 atoms, 22×22×22 k-mesh, 1 step): 18 s on 4 vCPUs (Intel Xeon).", "dftd4, D4 dispersion coefficients under strain (2 atoms): 1 s on 4 vCPUs (Intel Xeon).", "Together these used 11 vCPU-minutes."]}}